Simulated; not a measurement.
{"formula": "C24H40FeN2O4", "space_group": "P-1", "property": "electric field gradients and quadrupole couplings", "method": {"name": "r²SCAN+rVV10", "program": "dft", "known_error": "In our tests on 74 crystals, 83 quadrupole couplings of various elements lay typically 10% from the measured ones, and within 25% four times in five, though small ones can be far off."}, "notes": ["The gradients are for atoms at rest. Vzz is the tensor's principal value of largest size. A coupling is the size of eQVzz/h, for the isotope's tabulated quadrupole moment Q (Stone, IAEA, INDC(NDS)-0833, 2021). A site's number counts its element's sites in the structure's order.", "Our tests had no ²H, and no ¹⁴N in a molecule. Where water or a CH₃, NH₃ or NH₄ group turns, a measured coupling is an average, and can be far smaller.", "The remaining notes are on the crystal's structure and ground state.", "In a crystal of molecules, the gap in r²SCAN+rVV10 was typically 35 to 45% narrower than by G₀W₀ in our tests."], "caution": "Some of these results are doubtful; see the notes after them.", "structure": {"cell": {"a": 6.305, "b": 9.295, "c": 10.395, "alpha": 87.74, "beta": 103.1, "gamma": 89.72}, "sites": [["N", "2i", 0.2036, 0.5597, 0.9001], ["H", "2i", 0.0172, 0.4409, 0.7487], ["H", "2i", 0.0858, 0.8329, 0.8016], ["H", "2i", 0.0611, 0.6134, 0.9079], ["H", "2i", 0.1356, 0.597, 0.6955], ["H", "2i", 0.1656, 0.1144, 0.7899], ["H", "2i", 0.1597, 0.7428, 0.1358], ["H", "2i", 0.1683, 0.3074, 0.5778], ["H", "2i", 0.1752, 0.8068, 0.5539], ["H", "2i", 0.2314, 0.4771, 0.9733], ["H", "2i", 0.2974, 0.4637, 0.5356], ["H", "2i", 0.3167, 0.9594, 0.5162], ["H", "2i", 0.3344, 0.6325, 0.9161], ["H", "2i", 0.3273, 0.178, 0.4048], ["H", "2i", 0.3536, 0.8947, 0.6825], ["H", "2i", 0.3829, 0.321, 0.8142], ["H", "2i", 0.3392, 0.6669, 0.3887], ["H", "2i", 0.4694, 0.3309, 0.3721], ["H", "2i", 0.4413, 0.9378, 0.0795], ["H", "2i", 0.4767, 0.8223, 0.3568], ["H", "2i", 0.5058, 0.4789, 0.7698], ["Fe", "1a", 0, 0, 0], ["C", "2i", 0.0231, 0.067, 0.8147], ["C", "2i", 0.0197, 0.0829, 0.1792], ["C", "2i", 0.1487, 0.8578, 0.1459], ["C", "2i", 0.1661, 0.504, 0.7653], ["C", "2i", 0.2203, 0.1009, 0.1376], ["C", "2i", 0.3204, 0.3679, 0.6029], ["C", "2i", 0.2999, 0.9607, 0.1178], ["C", "2i", 0.316, 0.2381, 0.1025], ["C", "2i", 0.331, 0.8622, 0.5806], ["C", "2i", 0.3572, 0.4151, 0.7451], ["C", "2i", 0.4818, 0.2338, 0.437], ["C", "2i", 0.5071, 0.2757, 0.5795], ["O", "2i", 0.2063, 0.3542, 0.0993], ["O", "2i", 0.5005, 0.232, 0.0761]], "relaxed_in": "r²SCAN+rVV10", "starting_structure": "a measured one from the Crystallography Open Database"}, "values": {"sites": {"N": {"Vzz_1e21_V_per_m2": 3.11, "asymmetry": 0.25, "Vzz_axis": "towards a neighbouring C", "isotope": "14N", "quadrupole_coupling_size_MHz": 1.54, "highest_NQR_line_MHz": 1.25}, "H1": {"Vzz_1e21_V_per_m2": 2.71, "asymmetry": 0.07, "isotope": "2H", "quadrupole_coupling_size_MHz": 0.187, "highest_NQR_line_MHz": 0.143}, "H2": {"Vzz_1e21_V_per_m2": 3.03, "asymmetry": 0.06, "isotope": "2H", "quadrupole_coupling_size_MHz": 0.209, "highest_NQR_line_MHz": 0.16}, "H3": {"Vzz_1e21_V_per_m2": 2.25, "asymmetry": 0.04, "isotope": "2H", "quadrupole_coupling_size_MHz": 0.155, "highest_NQR_line_MHz": 0.118}, "H4": {"Vzz_1e21_V_per_m2": 2.69, "asymmetry": 0.07, "isotope": "2H", "quadrupole_coupling_size_MHz": 0.186, "highest_NQR_line_MHz": 0.143}, "H5": {"Vzz_1e21_V_per_m2": 2.98, "asymmetry": 0.06, "isotope": "2H", "quadrupole_coupling_size_MHz": 0.206, "highest_NQR_line_MHz": 0.158}, "H6": {"Vzz_1e21_V_per_m2": 3.0, "asymmetry": 0.06, "isotope": "2H", "quadrupole_coupling_size_MHz": 0.207, "highest_NQR_line_MHz": 0.158}, "H7": {"Vzz_1e21_V_per_m2": 2.7, "asymmetry": 0.02, "isotope": "2H", "quadrupole_coupling_size_MHz": 0.186, "highest_NQR_line_MHz": 0.141}, "H8": {"Vzz_1e21_V_per_m2": 2.81, "asymmetry": 0.02, "isotope": "2H", "quadrupole_coupling_size_MHz": 0.194, "highest_NQR_line_MHz": 0.146}, "H9": {"Vzz_1e21_V_per_m2": 2.31, "asymmetry": 0.05, "isotope": "2H", "quadrupole_coupling_size_MHz": 0.16, "highest_NQR_line_MHz": 0.122}, "H10": {"Vzz_1e21_V_per_m2": 2.7, "asymmetry": 0.03, "isotope": "2H", "quadrupole_coupling_size_MHz": 0.187, "highest_NQR_line_MHz": 0.141}, "H11": {"Vzz_1e21_V_per_m2": 2.8, "asymmetry": 0.03, "isotope": "2H", "quadrupole_coupling_size_MHz": 0.193, "highest_NQR_line_MHz": 0.146}, "H12": {"Vzz_1e21_V_per_m2": 1.92, "asymmetry": 0.05, "isotope": "2H", "quadrupole_coupling_size_MHz": 0.133, "highest_NQR_line_MHz": 0.101}, "H13": {"Vzz_1e21_V_per_m2": 2.72, "asymmetry": 0.02, "isotope": "2H", "quadrupole_coupling_size_MHz": 0.188, "highest_NQR_line_MHz": 0.142}, "H14": {"Vzz_1e21_V_per_m2": 2.79, "asymmetry": 0.02, "isotope": "2H", "quadrupole_coupling_size_MHz": 0.193, "highest_NQR_line_MHz": 0.146}, "H15": {"Vzz_1e21_V_per_m2": 2.66, "asymmetry": 0.02, "isotope": "2H", "quadrupole_coupling_size_MHz": 0.184, "highest_NQR_line_MHz": 0.139}, "H16": {"Vzz_1e21_V_per_m2": 2.72, "asymmetry": 0.03, "isotope": "2H", "quadrupole_coupling_size_MHz": 0.188, "highest_NQR_line_MHz": 0.142}, "H17": {"Vzz_1e21_V_per_m2": 2.73, "asymmetry": 0.02, "isotope": "2H", "quadrupole_coupling_size_MHz": 0.189, "highest_NQR_line_MHz": 0.143}, "H18": {"Vzz_1e21_V_per_m2": 2.92, "asymmetry": 0.05, "isotope": "2H", "quadrupole_coupling_size_MHz": 0.202, "highest_NQR_line_MHz": 0.154}, "H19": {"Vzz_1e21_V_per_m2": 2.7, "asymmetry": 0.03, "isotope": "2H", "quadrupole_coupling_size_MHz": 0.186, "highest_NQR_line_MHz": 0.141}, "H20": {"Vzz_1e21_V_per_m2": 2.62, "asymmetry": 0.02, "isotope": "2H", "quadrupole_coupling_size_MHz": 0.181, "highest_NQR_line_MHz": 0.137}, "Fe": {"Vzz_1e21_V_per_m2": 11.2, "asymmetry": 0.24}, "C1": {"Vzz_1e21_V_per_m2": 1.9, "asymmetry": 0.18}, "C2": {"Vzz_1e21_V_per_m2": 1.93, "asymmetry": 0.31}, "C3": {"Vzz_1e21_V_per_m2": 1.8, "asymmetry": 0.13}, "C4": {"Vzz_1e21_V_per_m2": 3.23, "asymmetry": 0.09}, "C5": {"Vzz_1e21_V_per_m2": 1.51, "asymmetry": 0.07}, "C6": {"Vzz_1e21_V_per_m2": 0.42, "asymmetry": 0.63}, "C7": {"Vzz_1e21_V_per_m2": 2.24, "asymmetry": 0.44}, "C8": {"Vzz_1e21_V_per_m2": 3.71, "asymmetry": 0.3}, "C9": {"Vzz_1e21_V_per_m2": 0.51, "asymmetry": 0.82}, "C10": {"Vzz_1e21_V_per_m2": 0.65, "asymmetry": 0.99}, "C11": {"Vzz_1e21_V_per_m2": -0.43, "asymmetry": 0.53}, "C12": {"Vzz_1e21_V_per_m2": -0.45, "asymmetry": 0.75}, "O1": {"Vzz_1e21_V_per_m2": -11.5, "asymmetry": 0.82, "isotope": "17O", "quadrupole_coupling_size_MHz": 7.14, "highest_NQR_line_MHz": 1.94}, "O2": {"Vzz_1e21_V_per_m2": -12.9, "asymmetry": 0.51, "isotope": "17O", "quadrupole_coupling_size_MHz": 7.98, "highest_NQR_line_MHz": 2.29}}}, "ground_state": {"method": "r²SCAN+rVV10", "program": "dft", "energy_above_hull_meV_per_atom": 102, "magnetic_order": "none"}, "notes_on_the_results": {"notes": ["By Löwdin's projections, N's p orbital along the axis of Vzz holds 1.26 electrons, and the two across it 1.43 each on average. These counts move charge from anions to cations, so they compare only between sites with like neighbours, and to about 0.03 electron. In our tests an imbalance of under 0.2 electron followed the gradient poorly.", "Where the asymmetry is near 1, Vzz's sign and axis say little.", "The remaining notes are on the crystal's structure and ground state.", "Its volume ends 8% smaller than in the measured structure from which it began. The calculation leaves out thermal and zero-point expansion."]}, "run_times": {"this_property": ["r²SCAN+rVV10 single point with electric field gradients (71 atoms, 60 k-points): 40 s on 16 vCPUs (Intel Xeon).", "r²SCAN+rVV10 single point (71 atoms, 60 k-points): 24 s on 16 vCPUs (AMD EPYC).", "Together these used 17 vCPU-minutes."]}}